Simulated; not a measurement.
{"formula": "Y5Nb2O12", "space_group": "C2/m", "property": "orbital make-up of the electronic states", "method": {"name": "r²SCAN, with Löwdin's projections of the states", "program": "our DFT code", "known_error": "In our tests on 61 crystals, our DFT code and VASP agreed within 0.05 eV on a centre and 1 point on a share nine times in ten, but another choice of orbitals often changes a share by 10 to 60% of itself, and typically moves a centre by 0.1 eV, or by 0.3 for an early metal's d and 0.7 for a metal's p."}, "notes": ["Our DFT code projects the states on free atoms' orbitals, made orthogonal by Löwdin's method, and our own script averages over energy, so counts and shares are approximate.", "A shell's centre is the mean energy of the middle 80% of its filled states, over all its element's atoms, and its marks are the means around their 10% and 90% points. Its count includes its share of the bonds, so a formally empty shell has one too.", "What a shell has below the lowest energy that is counted, as in the 2s bands of N, O and F, is left out, so its count can be short.", "Energies are from the valence-band top, and states are counted down to −12 eV. A shell may have gaps between its marks, so its centre is a mean and needn't be a level. Weight in a distant band can pull a mark far out, and the centre too.", "The shares of the highest filled and the lowest empty state are means over any states that are degenerate with them. Those within 0.3 eV can differ, since a flatter band nearby can outweigh that state.", "The rest of the states lies in shells that aren't named, such as most elements' outer s, or in no orbital, as between the atoms. Most metals' empty p shells aren't projected on, so their neighbours' counts and shares take in part of that weight.", "The d shell of Y is wide enough to take in part of the neighbours' states, so its weight in the filled states can be too high.", "The remaining notes are on the crystal's structure and ground state.", "r²SCAN can choose the wrong magnetic order, or give one to a crystal that really has none."], "caution": "The crystal's structure or ground state is in some doubt; see the notes after the results.", "structure": {"cell": {"a": 12.321, "b": 5.88, "c": 7.391, "beta": 107.57}, "sites": [["Y", "2a", 0, 0, 0], ["Y", "4i", 0.3021, 0, 0.1372], ["Y", "4i", 0.3095, 0, 0.6753], ["Nb", "4h", 0, 0.2368, 0.5], ["O", "4i", 0.0008, 0, 0.3043], ["O", "4i", 0.4993, 0, 0.6903], ["O", "8j", 0.1541, 0.2509, 0.074], ["O", "8j", 0.1652, 0.2652, 0.5846]], "relaxed_in": "r²SCAN", "starting_structure": "a calculated one from the Alexandria database"}, "values": {"filled_shells": {"Y 4d": {"electrons_per_atom": 1.1, "centre_eV": -4.38, "lower_mark_eV": -6.2, "upper_mark_eV": -3.0}, "Nb 4d": {"electrons_per_atom": 2.7, "centre_eV": -5.56, "lower_mark_eV": -6.9, "upper_mark_eV": -1.1}, "O 2p": {"electrons_per_atom": 4.9, "centre_eV": -4.13, "lower_mark_eV": -6.2, "upper_mark_eV": -2.7}}, "shares_within_0.3_eV_of_the_valence_band_top_percent": {"Nb 4d": 69, "O 2p": 25, "Y 4d": 3, "the rest": 4}, "shares_within_0.3_eV_of_the_conduction_band_bottom_percent": {"Nb 4d": 73, "O 2p": 21, "Y 4d": 3, "the rest": 3}, "shares_of_the_highest_filled_state_percent": {"Nb 4d": 68, "O 2p": 26, "Y 4d": 2, "the rest": 3}, "shares_of_the_lowest_empty_state_percent": {"Nb 4d": 71, "O 2p": 22, "Y 4d": 4, "the rest": 3}}, "ground_state": {"method": "r²SCAN", "program": "our DFT code", "energy_above_hull_meV_per_atom": 17, "magnetic_order": "antiferromagnetic"}, "notes_on_the_results": {"notes": ["The remaining notes are on the crystal's structure and ground state.", "Where a spin is spread over several atoms, as here, the gap in r²SCAN was typically about half of HSE06's in our tests."]}, "run_times": {"this_property": ["Our DFT code, r²SCAN single point with density of states (38 atoms, 80 k-points, 378-point k-mesh for the density of states, spin-polarised): 5.2 min on 16 vCPUs (AMD EPYC)."]}}